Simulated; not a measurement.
{"reaction": "Ti(OMe)3(OtBu) → Ti(OMe)2(OtBu) + OMe", "what": "Loss of OMe from (tert-butoxo)trimethoxotitanium as a radical, in the gas", "ligands": {"OMe": "methoxo", "OtBu": "tert-butoxo"}, "about": "Each species is calculated as one uncharged molecule in vacuum, in its lowest form found, whatever its form in a real solid, liquid or vapour. Molecules are chosen to fill series, and some have never been made.", "series": ["Loss of OMe from M(OMe)3(OtBu) as a radical, in the gas", "Loss of X from Ti(OtBu)X3 as a radical, in the gas", "Loss of OMe from Ti(OMe)3Z as a radical, in the gas"], "method": {"program": "The DFT code, in Gaussian basis sets, with all electrons and scalar relativity (X2C).", "structures": "Shapes, conformers and spins were searched with the learned potential OrbMol-v2. The lowest few of each spin were then relaxed in PBE0-D3(BJ), which also gave the harmonic vibrations. That used x2c-TZVPPall on C and H, and the energies' basis on other atoms.", "energies": "Single points on those structures, each with a search for lower electronic states, in x2c-TZVPPall (quadruple zeta from K on) with added diffuse functions, and with no counterpoise correction. Open shells are unrestricted, and so is a singlet where that lowers it. Each species has the spin that is lowest in ωB97M-V, which is the main method. ωB97M(2) is a double hybrid. Its second-order term can fail badly for a partly filled d shell, above all in the first row.", "CCSD(T)": "On restricted Hartree–Fock orbitals, in x2c-TZVPPall, plus MP2's change on going to x2c-QZVPPall with added diffuse functions. Hf to Hg instead have cc-pwCVTZ-PP and cc-pwCVQZ-PP, with core potentials. The valence is correlated, with any shells just under it, and the rest is frozen. It isn't extrapolated to a complete basis.", "thermal_terms": "An ideal gas at 1 bar, of rigid rotors with PBE0-D3(BJ)'s unscaled harmonic vibrations. The entropy of modes under about 100 cm⁻¹ is damped by Grimme's formula. Only one conformer counts, so entropies and free energies of floppy molecules are rough. All the methods share these terms, and the spin–orbit shift.", "charges_and_bond_orders": "Intrinsic charges and spin populations come from the DFT code's own form of intrinsic atomic orbitals, and bond orders are Wiberg–Mayer indices in similar orbitals.", "spin_orbit_coupling": "Only degenerate radicals' first-order lowering is counted, from their PBE0 orbitals, or for a free atom from the DFT code's built-in PBE atom."}, "check_against_measurements": "This reaction counts as unchecked, as the check had too few cases like it. On 30 measured transition metals' bond enthalpies (nearly all to F, Cl or methyl, and none of them to Zr or Hf), ωB97M-V is off by a mean of 18 kJ/mol (4.8%), and passes the marks that were set beforehand.", "check_of_the_search": "Of 139 random reactions that were searched again, with 2.5 times the effort and other random starts, 0 of 263 species and 2 of 32 saddles came out over 4 kJ/mol lower. The largest fall in a barrier was 41 kJ/mol (13%). The reaction enthalpies moved by a mean of 0.1 kJ/mol (0.04%). That leaves out 1 whose repeat hadn't ended.", "doubts": ["Some of these results are doubtful; see the notes after them."], "products_less_reactants": {"enthalpy_at_298_K_kJ_per_mol": {"ωB97M-V": 373.3, "PBE0-D3(BJ)": 372.7, "r²SCAN-D4": 394.3, "ωB97M(2)": 392.9, "CCSD(T)": 400.1}, "agreement": "The 5 values agree on its sign. They span 27 kJ/mol, or 7% of ωB97M-V's.", "its_parts_kJ_per_mol": {"ωB97M-V electronic energy": 387.4, "spin–orbit shift": -0.8, "PBE0-D3(BJ) zero-point energy": -15.1, "heating to 298 K": 1.8}, "PBE0-D3(BJ)_entropy_at_298_K_J_per_mol_K": 183, "ωB97M-V_Gibbs_energy_at_1_bar_kJ_per_mol": {"298 K": 319, "500 K": 279, "700 K": 240}, "D3(BJ)_dispersion's_part_of_PBE0's_value_kJ_per_mol": 14.6}, "the_broken_bond_in_PBE0-D3(BJ)": {"ligand": "OMe", "distances_Å": {"Ti–O": 1.795}, "bond_order": 0.95, "relaxed_force_constant_N_per_m": 335, "ligand's_intrinsic_charge_e": -0.38, "ligand's_Bader_charge_e": -0.59, "electronic_energy_to_part_the_unrelaxed_fragments_kJ_per_mol": 446, "their_relaxation_afterwards_kJ_per_mol": {"the rest": -54, "the ligand": -4}}, "ceilings_on_the_rate": {"method": "A rough ceiling, as no path was searched: the equilibrium constant, times the rate at which the two products would rejoin if every collision of hard spheres 5 Å across did so, and at most kT/h. A barrier to rejoining, a change of spin or the need to line up makes the real rate lower, perhaps by powers of ten. It's the forward rate alone, in the high-pressure limit, so a small molecule at a reactor's pressure can be far slower, and a surface far faster. The rates aren't checked against measurements, and an error of 10 kJ/mol changes one 8-fold at 300 °C. The methods share their entropies, whose error can be tenfold too, and isn't in the spread.", "200 °C": {"log10_of_the_rate_per_s": {"ωB97M-V": -21.5, "PBE0-D3(BJ)": -21.5, "r²SCAN-D4": -23.9, "ωB97M(2)": -23.7, "CCSD(T)": -24.5}, "spread_across_methods_in_powers_of_ten": 3.0, "in_ωB97M-V": {"set_by": "the products' parting", "ΔH_kJ_per_mol": 372, "log10_of_the_prefactor_of_exp(−ΔH/RT)_per_s": 19.5}}, "300 °C": {"log10_of_the_rate_per_s": {"ωB97M-V": -14.3, "PBE0-D3(BJ)": -14.2, "r²SCAN-D4": -16.2, "ωB97M(2)": -16.1, "CCSD(T)": -16.7}, "spread_across_methods_in_powers_of_ten": 2.5, "in_ωB97M-V": {"set_by": "the products' parting", "ΔH_kJ_per_mol": 371, "log10_of_the_prefactor_of_exp(−ΔH/RT)_per_s": 19.5}}, "400 °C": {"log10_of_the_rate_per_s": {"ωB97M-V": -9.2, "PBE0-D3(BJ)": -9.2, "r²SCAN-D4": -10.8, "ωB97M(2)": -10.7, "CCSD(T)": -11.3}, "spread_across_methods_in_powers_of_ten": 2.1, "in_ωB97M-V": {"set_by": "the products' parting", "ΔH_kJ_per_mol": 370, "log10_of_the_prefactor_of_exp(−ΔH/RT)_per_s": 19.5}}}, "species": [{"species": "Ti(OMe)3(OtBu)", "name": "(tert-butoxo)trimethoxotitanium", "formula": "C7H18O4Ti", "spin": "singlet", "starts_relaxed": {"by the learned potential": 40, "by DFT, until clearly higher": 2}, "in_PBE0-D3(BJ)": {"bonds_to_the_centre": [{"ligand": "OMe", "count": 3, "distances_Å": {"Ti–O": 1.792}, "bond_order": 0.97, "relaxed_force_constant_N_per_m": 345, "ligand's_intrinsic_charge_e": -0.38}, {"ligand": "OtBu", "count": 1, "distances_Å": {"Ti–O": 1.79}, "bond_order": 0.98, "relaxed_force_constant_N_per_m": 355, "ligand's_intrinsic_charge_e": -0.37}], "angles_degrees": {"O–Ti–O": [109, 110]}, "centre's_charge_e": {"intrinsic": 1.5, "Bader": 2.32}, "dipole_moment_D": 0.31, "highest_filled_level_eV": -7.59, "orbital_gap_eV": 7.09, "zero_point_energy_kJ_per_mol": 657.5, "entropy_at_298_K_J_per_mol_K": 599, "strongest_harmonic_infrared_bands_[cm⁻¹,km/mol]": [[645, 365], [1040, 324], [1167, 467], [1191, 716], [1203, 332]], "atoms_Å": "Ti 0.000 0.000 0.000; C 0.986 -0.433 -2.841; O 0.585 0.219 -1.680; H 0.360 -0.122 -3.684; H 0.908 -1.521 -2.737; H 2.025 -0.182 -3.076; C 0.557 -2.687 1.291; O 0.010 -1.739 0.433; H 1.383 -2.267 1.876; H 0.939 -3.538 0.718; H -0.205 -3.057 1.984; C -2.624 1.447 -0.465; O -1.670 0.641 0.150; H -3.579 0.916 -0.528; H -2.780 2.362 0.116; H -2.318 1.731 -1.477; C 0.485 3.015 1.993; C 1.097 1.657 2.307; C 0.292 0.943 3.384; C 2.551 1.806 2.730; O 1.078 0.875 1.130; H -0.551 2.894 1.672; H 0.501 3.662 2.873; H 1.043 3.503 1.193; H -0.745 0.820 3.062; H 0.296 1.511 4.316; H 0.715 -0.044 3.580; H 2.988 0.826 2.924; H 2.631 2.408 3.637; H 3.125 2.289 1.939"}}, {"species": "Ti(OMe)2(OtBu)", "name": "(tert-butoxo)dimethoxotitanium", "formula": "C6H15O3Ti", "spin": "doublet", "⟨S²⟩_in_ωB97M-V": 0.752, "starts_relaxed": {"by the learned potential": 32, "by DFT, until clearly higher": 1}, "in_PBE0-D3(BJ)": {"bonds_to_the_centre": [{"ligand": "OMe", "count": 2, "distances_Å": {"Ti–O": 1.792}, "bond_order": 0.95, "relaxed_force_constant_N_per_m": 402, "ligand's_intrinsic_charge_e": -0.42}, {"ligand": "OtBu", "count": 1, "distances_Å": {"Ti–O": 1.789}, "bond_order": 0.97, "relaxed_force_constant_N_per_m": 396, "ligand's_intrinsic_charge_e": -0.41}], "angles_degrees": {"O–Ti–O": [120]}, "centre's_charge_e": {"intrinsic": 1.24, "Bader": 1.92}, "centre's_intrinsic_spin_population": 1.07, "dipole_moment_D": 0.18, "highest_filled_level_eV": -5.23, "orbital_gap_eV": 4.32, "zero_point_energy_kJ_per_mol": 546.9, "entropy_at_298_K_J_per_mol_K": 548, "strongest_harmonic_infrared_bands_[cm⁻¹,km/mol]": [[1088, 415], [1224, 1359], [3003, 240], [3070, 149], [3134, 145]], "atoms_Å": "Ti 0.000 0.000 0.000; C 1.130 2.262 1.919; O 0.654 1.303 1.042; H 1.020 1.933 2.958; H 2.191 2.463 1.734; H 0.581 3.202 1.798; C -1.669 -2.429 1.180; O -0.932 -1.352 0.719; H -1.005 -3.227 1.532; H -2.302 -2.839 0.385; H -2.313 -2.131 2.013; C -0.374 -0.592 -3.955; C 0.595 0.236 -3.122; C 0.453 1.717 -3.446; C 2.028 -0.227 -3.350; O 0.286 0.049 -1.765; H -1.400 -0.275 -3.764; H -0.168 -0.476 -5.021; H -0.285 -1.648 -3.697; H -0.570 2.046 -3.255; H 1.127 2.304 -2.821; H 0.690 1.913 -4.493; H 2.316 -0.102 -4.396; H 2.714 0.352 -2.730; H 2.129 -1.281 -3.087"}}, {"species": "OMe", "name": "methoxyl radical", "formula": "CH3O", "smiles": "C[O]", "spin": "doublet", "⟨S²⟩_in_ωB97M-V": 0.754}], "notes_on_the_results": {"doubts": ["ωB97M-V's reaction energy is 27 kJ/mol below CCSD(T)'s 414 (both electronic), so the main value is unsure."]}, "run_times": ["search over shapes, conformers and spins, with the learned potential OrbMol-v2, 3 runs (5 to 30 atoms): 16 to 516 s each on 4 vCPUs (AMD EPYC).", "PBE0-D3(BJ) relaxations and vibrations, in the DFT code (30 atoms): 435 s on 16 vCPUs (AMD EPYC).", "single points in four functionals, with PBE0's charges and bond orders, in the DFT code (30 atoms): 217 s on 16 vCPUs (AMD EPYC).", "PBE0-D3(BJ) relaxations and vibrations, in the DFT code (25 atoms): 528 s on 8 vCPUs (AMD EPYC).", "single points in four functionals, with PBE0's charges and bond orders, in the DFT code (25 atoms): 430 s on 8 vCPUs (AMD EPYC).", "PBE0-D3(BJ) relaxations and vibrations, in the DFT code (5 atoms): 26 s on 4 vCPUs (AMD EPYC).", "single points in four functionals, with PBE0's charges and bond orders, in the DFT code (5 atoms): 17 s on 4 vCPUs (AMD EPYC).", "CCSD(T) in a triple-zeta basis, and MP2 in a quadruple-zeta one, in the DFT code, 2 runs (25 to 30 atoms): 42 to 94 s each on one H200.", "CCSD(T) in a triple-zeta basis, and MP2 in a quadruple-zeta one, in the DFT code (5 atoms): 16 s on 4 vCPUs (AMD EPYC).", "PBE0-D3(BJ) single points of the two unrelaxed fragments, in the DFT code (25 atoms): 35 s on 8 vCPUs (AMD EPYC)."]}